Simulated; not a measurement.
{"formula": "V6O11", "space_group": "Cmcm", "property": "magnetic moments under pressure", "method": {"name": "r²SCAN+U (U = 1 eV on V), from cells of slightly less and more volume with the shape and atoms relaxed, at 0 K", "program": "dft", "known_error": "In our tests of r²SCAN on three strongly magnetic metals, the net moment's fall with pressure was within 12% of the measured one in two of them, but three times too small in YFe₂, and in 29 crystals whose d ln m/d ln V was 1 or more, another meta-GGA found no magnetic order in half, and typically differed by a factor of two in the rest."}, "notes": ["The remaining notes are on the crystal's structure and ground state.", "r²SCAN+U can choose the wrong magnetic order, or give one to a crystal that really has none."], "caution": "The crystal's structure or ground state is in some doubt; see the notes after the results.", "values": {"log_moment_slope_with_log_volume": 0.2, "hydrostatic_bulk_modulus_GPa": 173}, "structure": {"cell": {"a": 5.66, "b": 10.011, "c": 13.162}, "sites": [["V", "4a", 0, 0, 0], ["V", "4c", 0, 0.1694, 0.25], ["V", "8d", 0.25, 0.25, 0], ["V", "8f", 0, 0.5009, 0.1488], ["O", "4c", 0, 0.3396, 0.25], ["O", "8f", 0, 0.1647, 0.0867], ["O", "8f", 0, 0.3264, 0.5762], ["O", "8g", 0.2278, 0.5712, 0.25], ["O", "16h", 0.246, 0.0847, 0.5748]], "relaxed_in": "r²SCAN+U (U = 1 eV on V)", "starting_structure": "a calculated one from the Alexandria database"}, "ground_state": {"method": "r²SCAN+U", "program": "dft", "energy_above_hull_meV_per_atom": 54, "magnetic_order": "ferromagnetic"}, "notes_on_the_results": {"notes": ["With 2% less and more volume (steps of 0.02 in ln V), and the shape and atoms relaxed, in the same magnetic order, the pressure changes by +3.61 and −3.32 GPa, which is a bulk modulus of 173 GPa. Each 1% of volume changes a by 0.26%, b by 0.23% and c by 0.51%.", "The integral of the spin density's size, which is 0.56 μB per atom, changes by −0.44% when squeezed and by +0.36% when stretched, so d ln m/d ln V is 0.20. The net moment doesn't change.", "The remaining notes are on the crystal's structure and ground state.", "Another structure of this formula, one from the Materials Project in space group P-1, lies 52 meV per atom below the crystal.", "The crystal comes out as a metal with its U, which suits insulators: a U favours moments, and an order of charges or orbitals that would open a gap can be missed."]}, "run_times": {"this_property": ["r²SCAN+U relaxation in a fixed cell, 6 runs (34 atoms, 240 k-points, spin-polarised): from 78 s (1 step) to 7.0 min (6 steps) on 16 vCPUs, summing to 23 min."]}}